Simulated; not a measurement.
{"series": "The ions of Ir(acac)L (L neutral), in the gas", "what_changes": "the ligand L", "about": "These values are gathered from the members' own records, and the series may have further members that aren't given here. A pair of members is compared in the methods that have both. The methods disagree on it if two put it in opposite orders, each by more than any stated margin, and it's otherwise too close to tell if one is within that margin. Signs are counted likewise. A percentage is null where the mean size is within the margin. Agreement between methods doesn't show that they're right.", "quantities": [{"quantity": "the vertical ionisation energy, in eV", "methods_and_checks": ["Single points in PySCF, in a triple-zeta basis with diffuse functions (quadruple zeta for CCSD(T)), on ωB97X-D3(BJ) structures, with a shared spin–orbit shift and, unless the value is vertical, zero-point energy. A member may never have been made. The check that follows covers only the members that are marked as within it. On 24 measured vertical ionisation energies of transition metals' compounds (d⁰ and d¹⁰ halides and oxides, metallocenes and two carbonyls), ωB97M-V is off by a mean of 0.22 eV (2.3%), which passes the limit of 5% that was set beforehand, as do its trends."], "members": [{"member": "Ir(acac)(cod) (L = cod, 1,5-cyclooctadiene)", "ωB97M-V": 6.9, "PBE0-D3(BJ)": 6.82, "r²SCAN-D4": 6.78, "B2GP-PLYP-D3(BJ)": 7.15}, {"member": "Ir(acac)(chd) (L = chd, 1,3-cyclohexadiene)", "ωB97M-V": 7.01, "PBE0-D3(BJ)": 6.97, "r²SCAN-D4": 6.98, "B2GP-PLYP-D3(BJ)": 7.24}, {"member": "Ir(acac)(C4H6) (L = C4H6, butadiene)", "ωB97M-V": 7.15, "PBE0-D3(BJ)": 7.11, "r²SCAN-D4": 7.1, "B2GP-PLYP-D3(BJ)": 7.36}, {"member": "Ir(acac)(C2H4) (L = C2H4, ethylene)", "ωB97M-V": 6.89, "PBE0-D3(BJ)": 6.84, "r²SCAN-D4": 6.82, "B2GP-PLYP-D3(BJ)": 7.05}, {"member": "Ir(acac)(CO) (L = CO, carbonyl)", "ωB97M-V": 7.51, "PBE0-D3(BJ)": 7.52, "r²SCAN-D4": 7.55, "B2GP-PLYP-D3(BJ)": 7.75}], "agreement": {"margin": 0.05, "all methods": {"on_each_member's_sign": {"agree": 5, "disagree": 0}, "on_each_pair's_order": {"agree": 9, "disagree": 0, "too_close_to_tell": 1}}, "PBE0-D3(BJ) against ωB97M-V": {"on_each_member's_sign": {"agree": 5, "disagree": 0}, "on_each_pair's_order": {"agree": 9, "disagree": 0, "too_close_to_tell": 1}, "mean_difference": -0.04, "mean_absolute_difference_as_percent_of_the_mean_size": 0.6, "mean_absolute_difference_in_changes_between_members_as_percent_of_their_mean_size": 12.8}, "r²SCAN-D4 against ωB97M-V": {"on_each_member's_sign": {"agree": 5, "disagree": 0}, "on_each_pair's_order": {"agree": 9, "disagree": 0, "too_close_to_tell": 1}, "mean_difference": -0.046, "mean_absolute_difference_as_percent_of_the_mean_size": 0.9, "mean_absolute_difference_in_changes_between_members_as_percent_of_their_mean_size": 24.2}, "B2GP-PLYP-D3(BJ) against ωB97M-V": {"on_each_member's_sign": {"agree": 5, "disagree": 0}, "on_each_pair's_order": {"agree": 9, "disagree": 0, "too_close_to_tell": 1}, "mean_difference": 0.218, "mean_absolute_difference_as_percent_of_the_mean_size": 3.1, "mean_absolute_difference_in_changes_between_members_as_percent_of_their_mean_size": 14.1}}}, {"quantity": "the adiabatic ionisation energy, in eV", "methods_and_checks": ["Single points in PySCF, in a triple-zeta basis with diffuse functions (quadruple zeta for CCSD(T)), on ωB97X-D3(BJ) structures, with a shared spin–orbit shift and, unless the value is vertical, zero-point energy. A member may never have been made. Each ion has the lowest form that any start reached. Other isomers weren't searched for, and may lie lower. The check that follows covers only the members that are marked as within it. On 23 measured adiabatic ionisation energies of transition metals' compounds (small oxides, carbonyls, Cp compounds and three monofluorides), ωB97M-V is off by a mean of 0.22 eV (2.9%), which passes the limit of 5% that was set beforehand, as do its trends."], "members": [{"member": "Ir(acac)(cod) (L = cod, 1,5-cyclooctadiene)", "ωB97M-V": 6.73, "PBE0-D3(BJ)": 6.7, "r²SCAN-D4": 6.69, "B2GP-PLYP-D3(BJ)": 7.02}, {"member": "Ir(acac)(chd) (L = chd, 1,3-cyclohexadiene)", "ωB97M-V": 6.8, "PBE0-D3(BJ)": 6.8, "r²SCAN-D4": 6.78, "B2GP-PLYP-D3(BJ)": 7.07}, {"member": "Ir(acac)(C4H6) (L = C4H6, butadiene)", "ωB97M-V": 6.94, "PBE0-D3(BJ)": 6.93, "r²SCAN-D4": 6.89, "B2GP-PLYP-D3(BJ)": 7.19}, {"member": "Ir(acac)(C2H4) (L = C2H4, ethylene)", "ωB97M-V": 6.79, "PBE0-D3(BJ)": 6.77, "r²SCAN-D4": 6.77, "B2GP-PLYP-D3(BJ)": 6.96}, {"member": "Ir(acac)(CO) (L = CO, carbonyl)", "ωB97M-V": 7.34, "PBE0-D3(BJ)": 7.41, "r²SCAN-D4": 7.49, "B2GP-PLYP-D3(BJ)": 7.64}], "agreement": {"margin": 0.05, "all methods": {"on_each_member's_sign": {"agree": 5, "disagree": 0}, "on_each_pair's_order": {"agree": 7, "disagree": 1, "too_close_to_tell": 2}}, "PBE0-D3(BJ) against ωB97M-V": {"on_each_member's_sign": {"agree": 5, "disagree": 0}, "on_each_pair's_order": {"agree": 9, "disagree": 0, "too_close_to_tell": 1}, "mean_difference": 0.002, "mean_absolute_difference_as_percent_of_the_mean_size": 0.4, "mean_absolute_difference_in_changes_between_members_as_percent_of_their_mean_size": 16.1}, "r²SCAN-D4 against ωB97M-V": {"on_each_member's_sign": {"agree": 5, "disagree": 0}, "on_each_pair's_order": {"agree": 9, "disagree": 0, "too_close_to_tell": 1}, "mean_difference": 0.004, "mean_absolute_difference_as_percent_of_the_mean_size": 0.8, "mean_absolute_difference_in_changes_between_members_as_percent_of_their_mean_size": 30.7}, "B2GP-PLYP-D3(BJ) against ωB97M-V": {"on_each_member's_sign": {"agree": 5, "disagree": 0}, "on_each_pair's_order": {"agree": 7, "disagree": 1, "too_close_to_tell": 2}, "mean_difference": 0.256, "mean_absolute_difference_as_percent_of_the_mean_size": 3.7, "mean_absolute_difference_in_changes_between_members_as_percent_of_their_mean_size": 21.9}}}, {"quantity": "the adiabatic electron affinity, in eV", "methods_and_checks": ["Single points in PySCF, in a triple-zeta basis with diffuse functions (quadruple zeta for CCSD(T)), on ωB97X-D3(BJ) structures, with a shared spin–orbit shift and, unless the value is vertical, zero-point energy. A member may never have been made. Each ion has the lowest form that any start reached. Other isomers weren't searched for, and may lie lower. The check that follows covers only the members that are marked as within it. On 36 measured adiabatic electron affinities of transition metals' compounds (mostly oxides and carbonyls, with only two halides), ωB97M-V is off by a mean of 0.20 eV (9.8%), which passes the limit of 12% that was set beforehand, as do its trends."], "members": [{"member": "Ir(acac)(cod) (L = cod, 1,5-cyclooctadiene)", "ωB97M-V": 0.2, "PBE0-D3(BJ)": 0.31, "r²SCAN-D4": 0.42, "B2GP-PLYP-D3(BJ)": 0.18}, {"member": "Ir(acac)(chd) (L = chd, 1,3-cyclohexadiene)", "ωB97M-V": 0.09, "PBE0-D3(BJ)": 0.2, "r²SCAN-D4": 0.29, "B2GP-PLYP-D3(BJ)": 0.03}, {"member": "Ir(acac)(C4H6) (L = C4H6, butadiene)", "ωB97M-V": 0.12, "PBE0-D3(BJ)": 0.24, "r²SCAN-D4": 0.33, "B2GP-PLYP-D3(BJ)": 0.07}, {"member": "Ir(acac)(C2H4) (L = C2H4, ethylene)", "ωB97M-V": 1.24, "PBE0-D3(BJ)": 1.17, "r²SCAN-D4": 1.21, "B2GP-PLYP-D3(BJ)": 1.17}, {"member": "Ir(acac)(CO) (L = CO, carbonyl)", "ωB97M-V": 1.57, "PBE0-D3(BJ)": 1.58, "r²SCAN-D4": 1.68, "B2GP-PLYP-D3(BJ)": 1.75}], "agreement": {"margin": 0.05, "all methods": {"on_each_member's_sign": {"agree": 4, "disagree": 0, "too_close_to_tell": 1}, "on_each_pair's_order": {"agree": 9, "disagree": 0, "too_close_to_tell": 1}}, "PBE0-D3(BJ) against ωB97M-V": {"on_each_member's_sign": {"agree": 5, "disagree": 0}, "on_each_pair's_order": {"agree": 9, "disagree": 0, "too_close_to_tell": 1}, "mean_difference": 0.056, "mean_absolute_difference_as_percent_of_the_mean_size": 13.0, "mean_absolute_difference_in_changes_between_members_as_percent_of_their_mean_size": 11.8}, "r²SCAN-D4 against ωB97M-V": {"on_each_member's_sign": {"agree": 5, "disagree": 0}, "on_each_pair's_order": {"agree": 9, "disagree": 0, "too_close_to_tell": 1}, "mean_difference": 0.142, "mean_absolute_difference_as_percent_of_the_mean_size": 23.9, "mean_absolute_difference_in_changes_between_members_as_percent_of_their_mean_size": 14.7}, "B2GP-PLYP-D3(BJ) against ωB97M-V": {"on_each_member's_sign": {"agree": 4, "disagree": 0, "too_close_to_tell": 1}, "on_each_pair's_order": {"agree": 9, "disagree": 0, "too_close_to_tell": 1}, "mean_difference": -0.004, "mean_absolute_difference_as_percent_of_the_mean_size": 11.8, "mean_absolute_difference_in_changes_between_members_as_percent_of_their_mean_size": 13.2}}}, {"quantity": "the peak of the total cross section for ionisation by electrons, in Å²", "methods_and_checks": ["The binary-encounter-Bethe (BEB) model, on PySCF's Hartree–Fock orbitals with its threshold moved to DFT's ionisation energy, or on G₀W₀'s levels from ωB97X-D3(BJ). Both have core potentials beyond Ne. On 1 measured peak cross section of a transition metal's compound, BEB on Hartree–Fock's levels is off by 0.30 Å² (2.0%), but that is too few to judge."], "members": [{"member": "Ir(acac)(cod) (L = cod, 1,5-cyclooctadiene)", "BEB on Hartree–Fock's levels": 39.8, "BEB on G₀W₀'s levels": 47.2}, {"member": "Ir(acac)(chd) (L = chd, 1,3-cyclohexadiene)", "BEB on Hartree–Fock's levels": 34.5, "BEB on G₀W₀'s levels": 40.8}, {"member": "Ir(acac)(C4H6) (L = C4H6, butadiene)", "BEB on Hartree–Fock's levels": 29.9, "BEB on G₀W₀'s levels": 35.3}, {"member": "Ir(acac)(C2H4) (L = C2H4, ethylene)", "BEB on Hartree–Fock's levels": 26.2, "BEB on G₀W₀'s levels": 31.0}, {"member": "Ir(acac)(CO) (L = CO, carbonyl)", "BEB on Hartree–Fock's levels": 22.5, "BEB on G₀W₀'s levels": 26.7}], "agreement": {"BEB on G₀W₀'s levels against BEB on Hartree–Fock's levels": {"on_each_member's_sign": {"agree": 5, "disagree": 0}, "on_each_pair's_order": {"agree": 10, "disagree": 0}, "mean_difference": 5.62, "mean_absolute_difference_as_percent_of_the_mean_size": 18.4, "mean_absolute_difference_in_changes_between_members_as_percent_of_their_mean_size": 18.4}}}, {"quantity": "the mean static electronic polarisability, in Å³", "methods_and_checks": ["ωB97M-V without its VV10 term, in PySCF, with all electrons in x2c-TZVPPall and diffuse functions. The polarisability is the electronic part alone, from the dipole in small static fields. The check that follows covers only the members that are marked as within it. On 16 measured polarisabilities (of hydrides, halides, three metallocenes and OsO4), ωB97M-V is off by a mean of 0.31 Å³ (3.6%), which passes the limit of 6% that was set beforehand, as do its trends."], "members": [{"member": "Ir(acac)(cod) (L = cod, 1,5-cyclooctadiene)", "ωB97M-V": 29.2}, {"member": "Ir(acac)(chd) (L = chd, 1,3-cyclohexadiene)", "ωB97M-V": 26.0}, {"member": "Ir(acac)(C4H6) (L = C4H6, butadiene)", "ωB97M-V": 23.0}, {"member": "Ir(acac)(C2H4) (L = C2H4, ethylene)", "ωB97M-V": 20.4}, {"member": "Ir(acac)(CO) (L = CO, carbonyl)", "ωB97M-V": 19.0}]}]}